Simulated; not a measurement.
{"formula": "Mn2TeS6", "space_group": "C2/m", "property": "electric field gradients and quadrupole couplings", "method": {"name": "r²SCAN+rVV10", "program": "dft", "known_error": "In our tests on 74 crystals, none a known magnet or with a U, 83 quadrupole couplings lay typically 10% from the measured ones, but small ones can be far off, and in four salts with nearly degenerate d orbitals Fe's Mössbauer splittings were mostly 1.6 to 3 times too large."}, "notes": ["The gradients are for atoms at rest. Vzz is the tensor's principal value of largest size. A coupling is the size of eQVzz/h, for the isotope's tabulated quadrupole moment Q (Stone, IAEA, INDC(NDS)-0833, 2021). A site's number counts its element's sites in the structure's order.", "Spin–orbit coupling is left out, which can move the gradients at and beside Te. In our tests it moved some heavy elements' by next to nothing, and Bi's in Bi₂Se₃ by over half.", "The gradients are those of the magnetic state, whose order, uneven filling of the orbitals or slight distortion can give a site a gradient or an asymmetry that the structure's symmetry forbids. Where it makes a site's atoms differ, the largest is given. An NQR line leaves out the hyperfine field of that order, which would split it.", "The remaining notes are on the crystal's structure and ground state.", "r²SCAN+rVV10 can choose the wrong magnetic order, or give one to a crystal that really has none."], "caution": "Some of these results are doubtful; see the notes after them.", "values": {"sites": {"Mn": {"Vzz_1e21_V_per_m2": -1.32, "asymmetry": 0.62, "Vzz_axis": "towards a neighbouring S", "isotope": "55Mn", "quadrupole_coupling_size_MHz": 10.5, "highest_NQR_line_MHz": 2.96}, "Te": {"Vzz_1e21_V_per_m2": 5.05, "asymmetry": 0.77}, "S1": {"Vzz_1e21_V_per_m2": 4.92, "asymmetry": 0.78, "isotope": "33S", "quadrupole_coupling_size_MHz": 8.26, "highest_NQR_line_MHz": 4.53}, "S2": {"Vzz_1e21_V_per_m2": -2.4, "asymmetry": 0.22, "isotope": "33S", "quadrupole_coupling_size_MHz": 4.03, "highest_NQR_line_MHz": 2.03}, "S3": {"Vzz_1e21_V_per_m2": 5.31, "asymmetry": 0.94, "isotope": "33S", "quadrupole_coupling_size_MHz": 8.91, "highest_NQR_line_MHz": 5.07}}}, "structure": {"cell": {"a": 15.129, "b": 3.488, "c": 7.239, "beta": 103.17}, "sites": [["Mn", "4i", 0.3295, 0, 0.6572], ["Te", "2a", 0, 0, 0], ["S", "4i", 0.1771, 0, 0.1234], ["S", "4i", 0.1724, 0, 0.5632], ["S", "4i", 0.4899, 0, 0.727]], "relaxed_in": "r²SCAN+rVV10", "starting_structure": "a calculated one from the Alexandria database"}, "ground_state": {"method": "r²SCAN+rVV10", "program": "dft", "energy_above_hull_meV_per_atom": 64, "magnetic_order": "antiferromagnetic"}, "notes_on_the_results": {"notes": ["By Löwdin's projections, Mn's d orbitals hold 5.41 electrons, and dxy + dx²−y² − (dxz + dyz)/2 − dz² is −0.04, with z along the axis of Vzz. These counts move charge from anions to cations, so they compare only between sites with like neighbours, and to about 0.03 electron. A positive imbalance makes Vzz more positive, but uneven p orbitals, which aren't counted, often outweigh it.", "Where the asymmetry is near 1, Vzz's sign and axis say little.", "The remaining notes are on the crystal's structure and ground state.", "Calculated moments can open a gap as narrow as this crystal's in one that is really a metal, as r²SCAN's do in TaSe₂, though a real gap may also be wider."]}, "run_times": {"this_property": ["r²SCAN+rVV10 single point with electric field gradients (18 atoms, 288 k-points, spin-polarised): 92 s on 16 vCPUs (AMD EPYC).", "r²SCAN+rVV10 single point (18 atoms, 288 k-points, spin-polarised): 1.7 min on 16 vCPUs (AMD EPYC).", "Together these used 52 vCPU-minutes."]}}